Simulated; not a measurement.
{"capacitor": "A film of tetragonal (P4mm) PbTiO₃ (001), 21 cation planes thick, ending in TiO₂, at the polar bulk's lattice, between Pt(001) electrodes", "model": "It's a periodic stack at 0 K, which starts as one domain with abrupt, coherent interfaces, though the search may move their outermost anions. One slab of the electrode joins the film's top to the next image's bottom, which shorts the capacitor. The cell's area is 15.0 Å², each plane has 1 of the film's cations, and the electrodes are strained onto it. All but three planes at each face of the film move sideways as one, so in its middle the octahedra can't tilt, nor the film polarise in its plane. Each electrode is centred on the fourfold axis of a simple perovskite's cell, and the stack is held to whatever symmetry it has.", "method": "Plane-wave PAW DFT in VASP 6.6.1 at 520 eV, with 6 irreducible k-points, Gaussian smearing of 0.15 eV and no spin. For each face the learned potential PET-MAD proposed structures, from the registries that keep a simple perovskite's fourfold axis, at one orientation of the electrode. The whole stack's atoms and its third cell vector were then relaxed in r²SCAN+rVV10, with PET-MAD proposing the steps. Every other method is a single point on that structure. A barrier is the distance from the Fermi level to the film's band edge, extrapolated to its outermost cations along the straight line of the electrostatic potential at its middle's atoms, whose slope is the field. In a polar (001) fluorite that line is fitted with a tail from each face, which falls to 31% a plane, so its field is the one that the middle would have without the faces' distortions. r²SCAN+rVV10's edges are those of a crystal that repeats the film's middle, on a Γ-centred mesh and without spin–orbit coupling. Each other method's edges are those, moved by its difference from r²SCAN+rVV10 in the bulk. r²SCAN+rVV10, PBEsol, LDA and RPBE, whose gaps are too small, are each self-consistent in the whole stack, as is TASK, whose gap is wider. The values with HSE06's edges keep r²SCAN+rVV10's potential and Fermi level in the stack. HSE06's shift of the bulk's edges is calculated with the PAW file Pb_d, and everything else with Pb_d_GW. The polarisation is the Berry phase of the crystal that repeats the middle, and the displacement field adds the electrons' response to the film's field, by PBEsol's optical permittivity. A layer's offset is null where it lacks a fifth or more of the bulk's anions. A contact is a pair within 1.2 times the sum of its covalent radii, and isn't a bond where anions lie between two metals.", "known_errors": "These ideal interfaces miss our marks against measured ones, which are rough, oxidised and full of defects. Our 52 barriers with HSE06's edges are a mean of 0.6 eV (28%) off, counting three that we couldn't calculate as wholly wrong, and their changes between electrodes 0.47 eV (94%), with 71% of signs right. In GaN the Fermi level always came out too near the valence band, by up to 1.2 eV. In our own tests, HSE06 in the whole stack differed from its edges alone by a mean of 0.15 eV, and by up to 0.7 (25%). An electrode twice as thick moved two stacks' barriers by up to 0.07 eV (3%), and Quantum ESPRESSO matched VASP's PBEsol barriers to a mean of 0.01 eV (under 1%). The barriers' changes on switching also miss our mark. Eight are a mean of 0.7 eV (130%) from measured ones, which is worse than guessing no change. SrRuO₃'s screening length on BaTiO₃ is 2.1 and 3.4 times two measured ones. An electrode twice as thick moved two stacks' changes by 0.05 eV (14 and 10%). Faces of nearly the same energy can have very different barriers, and the search can miss a lower one. Between HfO₂, Hf₀.₅Zr₀.₅O₂ and ZrO₂ on one electrode, beyond the usual shift between those films, 30% of the barriers differed by over 0.25 eV (14% of their mean), and the worst by 2.5 eV, which can reverse the change on switching. So such a difference may come from the face that was found, and not from the film or electrode.", "numerical_checks": "The relaxation took 7 DFT points, and left a largest force of 0.012 eV/Å. A single point with spin ended with no moment over 0.05 µB. A finer k-mesh moves PBEsol's barriers by up to 0.018 eV (1.0% of its gap), and the voltage across the film from -0.457 to -0.474 V (by 4%).", "doubts": ["Some of these results are doubtful; see the notes after them."], "the_film's_bulk": {"lattice": "stress-free", "atoms_in_its_cell": 5, "that_cell's_r²SCAN+rVV10_edges_A": [3.879, 3.879, 4.179], "angles_deg": [90.0, 90.0, 90.0], "gaps_eV": {"r²SCAN+rVV10": 2.04, "PBEsol": 1.7, "LDA": 1.64, "RPBE": 1.78, "TASK": 2.55, "HSE06": 2.94}, "the_polar_phase's_r²SCAN+rVV10_polarisation_across_the_film_uC_per_cm2": 91.8, "its_PBEsol_optical_permittivity": 6.77}, "the_electrodes": {"crystal": "fcc Pt", "face": "Pt(001)", "r²SCAN+rVV10_bulk_a_b_c_A": [3.935, 3.935, 3.935], "principal_strains_to_fit_the_film_percent": [-1.4, -1.4], "atomic_planes": 5, "atoms_in_its_first_plane": {"Pt": 2}}, "on_switching": {"about": "The downward state is the upward one inverted. Each electrode keeps one registry in both polarities, but its bonding can change. The effective screening length is ε₀ times the barrier's change over the displacement field's, and is negative where that bonding outweighs the imperfect screening.", "either_electrode": {"electron_barrier_with_the_polarisation_pointing_away_less_towards_it_eV": {"r²SCAN+rVV10": 0.46, "PBEsol": 0.46, "LDA": 0.46, "RPBE": 0.46, "TASK": 0.54, "the_methods_agree_in_sign": "yes", "PBEsol_on_a_finer_k-mesh": 0.47}, "r²SCAN+rVV10_effective_screening_length_A": 0.023}}, "polarised_upwards": {"outcome": "It stays polar, with 96% of the bulk's polarisation across its middle.", "between_the_outermost_cation_planes_A": 41.54, "barriers_at_the_bottom_and_top_eV": {"HSE06's edges on r²SCAN+rVV10's line-up": {"for_electrons": [1.41, 0.95], "for_holes": [1.52, 1.98]}, "r²SCAN+rVV10": {"for_electrons": [0.89, 0.43], "for_holes": [1.14, 1.61]}, "PBEsol": {"for_electrons": [0.7, 0.25], "for_holes": [0.99, 1.44]}, "LDA": {"for_electrons": [0.65, 0.2], "for_holes": [0.98, 1.43]}, "RPBE": {"for_electrons": [0.74, 0.28], "for_holes": [1.03, 1.49]}, "TASK": {"for_electrons": [1.12, 0.58], "for_holes": [1.42, 1.96]}, "PBEsol_on_a_finer_k-mesh": {"for_electrons": [0.72, 0.25], "for_holes": [0.97, 1.44]}}, "upward_field_in_the_film_MV_per_cm": {"r²SCAN+rVV10": -1.1, "PBEsol": -1.1, "LDA": -1.1, "RPBE": -1.1, "TASK": -1.3}, "r²SCAN+rVV10_in_the_middle": {"upward_polarisation_of_its_structure_at_no_field_uC_per_cm2": 87.9, "upward_displacement_field_uC_per_cm2": 87.2, "strain_across_the_film_percent": -0.5}, "r²SCAN+rVV10_cation_planes_from_the_bottom": {"height_A": [0.0, 2.2, 4.14, 6.36, 8.3, 10.52, 12.46, 14.68, 16.61, 18.83, 20.77, 22.99, 24.93, 27.15, 29.09, 31.31, 33.25, 35.47, 37.41, 39.59, 41.54], "cations'_offset_above_their_layer's_anions_A": [0.28, 0.42, 0.33, 0.44, 0.33, 0.44, 0.32, 0.44, 0.32, 0.44, 0.33, 0.44, 0.32, 0.44, 0.33, 0.44, 0.33, 0.44, 0.33, 0.4, 0.41], "that_offset_in_the_bulk_A": [0.34, 0.47, 0.34, 0.47, 0.34, 0.47, 0.34, 0.47, 0.34, 0.47, 0.34, 0.47, 0.34, 0.47, 0.34, 0.47, 0.34, 0.47, 0.34, 0.47, 0.34], "states_at_the_Fermi_level_per_eV_and_cation": [0.052, 0.0041, 0.0016, 7.5e-05, 3.4e-05, 3e-06, 1.9e-06, 8.4e-08, 1.4e-07, 6.1e-09, 1.7e-07, 3.3e-08, 2.4e-06, 7.5e-07, 4.5e-05, 1.3e-05, 0.00086, 0.00073, 0.024, 0.045, 0.28], "cations'_mean_Bader_charge_e": [2.23, 1.44, 2.29, 1.43, 2.29, 1.43, 2.29, 1.43, 2.29, 1.43, 2.29, 1.43, 2.29, 1.43, 2.29, 1.43, 2.29, 1.43, 2.29, 1.43, 2.12]}, "r²SCAN+rVV10_interfaces": {"bottom": {"outermost_cations_to_the_electrode's_first_plane_A": 2.35, "that_plane's_buckling_A": 0.0, "outermost_non-metals'_heights_beyond_those_cations_A": {"O": [0.28, 0.28]}, "contacts_from_the_film_to_the_electrode": [{"pair": "O–Pt", "per_nm2": 13.3, "shortest_and_mean_A": [2.07, 2.07]}, {"pair": "Ti–Pt", "per_nm2": 26.6, "shortest_and_mean_A": [3.05, 3.05]}], "Bader_charge_of_the_electrode's_nearer_half_e_per_nm2": 1.6, "outermost_non-metals'_mean_Bader_charges_e": {"O": -1.1}, "search": "Of 4 structures relaxed on PET-MAD, no other was distinct and low enough to try in DFT."}, "top": {"outermost_cations_to_the_electrode's_first_plane_A": 2.05, "that_plane's_buckling_A": 0.0, "outermost_non-metals'_heights_beyond_those_cations_A": {"O": [-0.41, -0.41]}, "contacts_from_the_film_to_the_electrode": [{"pair": "Ti–Pt", "per_nm2": 26.6, "shortest_and_mean_A": [2.82, 2.82]}], "Bader_charge_of_the_electrode's_nearer_half_e_per_nm2": -2.04, "outermost_non-metals'_mean_Bader_charges_e": {"O": -1.19}, "search": "Of 4 structures relaxed on PET-MAD, no other was distinct and low enough to try in DFT."}}, "r²SCAN+rVV10_structure": {"formula": "Ti11O32Pb10Pt10", "cell_A": [[3.879, 0.0, 0.0], [0.0, 3.879, 0.0], [0.0, 0.0, 54.063]], "atoms_x_y_z_A": "Pt 0.00 0.00 -4.40; Pt 1.94 1.94 -4.39; Pt 1.94 0.00 -2.35; Pt 0.00 1.94 -2.35; O 1.94 0.00 -0.28; O 0.00 1.94 -0.28; Ti 1.94 1.94 0.00; O 1.94 1.94 1.77; Pb 0.00 0.00 2.20; O 1.94 0.00 3.82; O 0.00 1.94 3.82; Ti 1.94 1.94 4.14; O 1.94 1.94 5.92; Pb 0.00 0.00 6.36; O 1.94 0.00 7.98; O 0.00 1.94 7.98; Ti 1.94 1.94 8.30; O 1.94 1.94 10.08; Pb 0.00 0.00 10.52; O 1.94 0.00 12.13; O 0.00 1.94 12.13; Ti 1.94 1.94 12.46; O 1.94 1.94 14.23; Pb 0.00 0.00 14.68; O 1.94 0.00 16.29; O 0.00 1.94 16.29; Ti 1.94 1.94 16.61; O 1.94 1.94 18.39; Pb 0.00 0.00 18.83; O 1.94 0.00 20.45; O 0.00 1.94 20.45; Ti 1.94 1.94 20.77; O 1.94 1.94 22.55; Pb 0.00 0.00 22.99; O 1.94 0.00 24.60; O 0.00 1.94 24.60; Ti 1.94 1.94 24.93; O 1.94 1.94 26.70; Pb 0.00 0.00 27.15; O 1.94 0.00 28.76; O 0.00 1.94 28.76; Ti 1.94 1.94 29.09; O 1.94 1.94 30.86; Pb 0.00 0.00 31.31; O 1.94 0.00 32.92; O 0.00 1.94 32.92; Ti 1.94 1.94 33.25; O 1.94 1.94 35.02; Pb 0.00 0.00 35.47; O 1.94 0.00 37.08; O 0.00 1.94 37.08; Ti 1.94 1.94 37.41; O 1.94 1.94 39.19; Pb 0.00 0.00 39.59; O 1.94 0.00 41.14; O 0.00 1.94 41.14; Ti 1.94 1.94 41.54; Pt 1.94 0.00 43.60; Pt 0.00 1.94 43.60; Pt 1.94 1.94 45.63; Pt 0.00 0.00 45.65; Pt 1.94 0.00 47.65; Pt 0.00 1.94 47.65"}}, "notes_on_the_results": {"doubts": ["In this stack, in PBEsol, LDA and RPBE a band edge at a face is within 0.3 eV of the Fermi level or past it, which may pin those methods there."]}, "run_times": ["r²SCAN+rVV10 relaxation of the film's bulk crystal in VASP (5 atoms): 538 s on 32 vCPUs (AMD EPYC).", "r²SCAN+rVV10, PBEsol, LDA, RPBE, TASK band edges of the film's bulk crystal in VASP (5 atoms): 48 s on 32 vCPUs (AMD EPYC).", "r²SCAN+rVV10, HSE06 band edges of the film's bulk crystal in VASP (5 atoms): 689 s on 32 vCPUs (AMD EPYC).", "r²SCAN+rVV10 Berry phases and PBEsol optical permittivity of the film's bulk crystal in VASP (5 atoms): 880 s on 32 vCPUs (AMD EPYC).", "r²SCAN+rVV10 relaxation of an electrode's bulk crystal in VASP (4 atoms): 309 s on 16 vCPUs (AMD EPYC).", "search for an interface's structure with the learned potential PET-MAD, 2 runs (28 atoms): 38 to 39 s each on 8 vCPUs (Intel Xeon).", "first relaxation of a capacitor with the learned potential PET-MAD (63 atoms): 14 s on 8 vCPUs (AMD EPYC).", "r²SCAN+rVV10 relaxation of a capacitor in VASP, with steps from PET-MAD (63 atoms): 2,906 s on 32 vCPUs (AMD EPYC).", "r²SCAN+rVV10 single point of a capacitor in VASP, with Bader charges by critic2 (63 atoms): 625 s on 32 vCPUs (Intel Xeon).", "PBEsol, LDA, RPBE single points of a capacitor in VASP (63 atoms): 551 s on 32 vCPUs (Intel Xeon).", "PBEsol single point of a capacitor in VASP (63 atoms): 1,132 s on 32 vCPUs (AMD EPYC).", "r²SCAN+rVV10 single point of a capacitor with spin in VASP (63 atoms): 1,321 s on 32 vCPUs (AMD EPYC).", "TASK single point of a capacitor in VASP (63 atoms): 585 s on 32 vCPUs (AMD EPYC).", "r²SCAN+rVV10 band edges and Berry phase of a crystal that repeats the film's middle in VASP (5 atoms): 159 s on 32 vCPUs (AMD EPYC)."]}